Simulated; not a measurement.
{"formula": "MgPd3B", "space_group": "P4/mbm", "property": "relaxed structure and formation energy", "method": {"name": "r²SCAN", "program": "dft", "known_error": "On alloys and other crystals with few anions or none in our tests, it missed measured formation enthalpies by 0.05 eV per atom and volumes by 1.5% on average. Its competing phases and elements may have used any of our builds. Put on one zero, their energies agreed within 0.13 meV per atom in nine of ten, but about one magnetic run in fifty ended in another state."}, "notes": ["The hull is built from a list of measured and predicted phases of these elements, in the same method. Most of those were relaxed by a learned potential and then loosely by DFT, which in a few left the potential's cell as it was.", "In our tests the cohesive energies of 22 transition metals missed by 0.4 eV per atom on average, and a compound carries its elements' errors in proportion.", "The states at the Fermi level are averaged over about 0.1 eV.", "A label such as Pd1 counts that element's sites, in the structure's order."], "values": {"formation_energy_eV_per_atom": -0.462, "energy_above_hull_meV_per_atom": 76, "cohesive_energy_eV_per_atom": 4.5, "band_gap_eV": 0.0, "states_at_fermi_level_per_eV_per_atom": 0.37, "unenhanced_sommerfeld_coefficient_mJ_per_K2_per_mol_of_atoms": 0.87, "density_g_per_cm3": 8.32, "volume_Å3_per_atom": 14.15, "magnetic_order": "none", "dimensions_of_bonding": 3, "is_polar": false, "nearest_neighbours_Å": {"Pd–B": 2.07, "Mg–Pd": 2.68}, "neighbours": {"Mg": "12 Pd (4 at 2.68, 4 at 2.86 and 4 at 3.28 Å)", "Pd1": "2 B at 2.16 Å (180° apart), 4 Mg at 2.86 Å and 8 Pd at 2.99 Å", "Pd2": "2 B at 2.07 Å (155° apart), 4 Mg (2 at 2.68 and 2 at 3.28 Å) and 9 Pd (4 at 2.93, 4 at 2.99 and 1 at 3.16 Å)", "B": "6 Pd (4 at 2.07 and 2 at 2.16 Å) [BPd₆ octahedron]"}, "lowest_mixture_of_other_formulas": [{"formula": "Mg2Pd6B", "space_group": "Fm-3m", "share_of_atoms": 0.9, "formation_energy_eV_per_atom": -0.598, "structure_is_from": "Alexandria"}, {"formula": "B", "share_of_atoms": 0.1}], "energy_above_that_mixture_meV_per_atom": 76}, "structure": {"cell": {"a": 5.724, "c": 4.319}, "sites": [["Mg", "2c", 0, 0.5, 0.5], ["Pd", "2b", 0, 0, 0.5], ["Pd", "4g", 0.195, 0.695, 0], ["B", "2a", 0, 0, 0]], "relaxed_in": "r²SCAN", "before_relaxation": {"source": "a calculated one from the Alexandria database", "space_group": "P4/mbm", "cell": {"a": 5.778, "c": 4.349}, "sites": [["Mg", "2c", 0, 0.5, 0.5], ["Pd", "2b", 0, 0, 0.5], ["Pd", "4g", 0.1965, 0.6965, 0], ["B", "2a", 0, 0, 0]]}}, "notes_on_the_results": {"notes": ["DFT reaches this structure both by itself and after a learned potential has taken the relaxation's first steps. No distortion of lower symmetry was looked for, except any that an order of spins or orbitals brings, so the crystal may be unstable against one.", "The formation energy is relative to hcp Mg, fcc Pd (ferromagnetic in r²SCAN, unlike the real metal; the moments lower that metal by about 10 meV per Pd atom) and α-rhombohedral B.", "Another structure of this formula, one built by analogy with a form of CaPd₃B, in space group Pm-3m, lies 11 meV per atom above the crystal.", "No lower state came from starting with parallel or opposed spins."]}, "run_times": {"relaxation_and_ground_state": ["The learned potential PET-MAD, first guess at the structure, which DFT may not use (10 atoms): 16 s on 4 vCPUs (AMD EPYC).", "r²SCAN single point, 11 runs: from 9 s (10 atoms, 216 k-points, light settings) to 64 s (20 atoms, 108 k-points, spin-polarised, light settings) on 4 vCPUs (Intel Xeon), summing to 4.3 min.", "r²SCAN single point, 2 runs (20 atoms, spin-polarised, light settings): 20 s (5×5×5 k-mesh) and 43 s (108 k-points) on 16 vCPUs (Intel Xeon).", "r²SCAN relaxation, 2 runs (10 atoms): 12 s (96 k-points, 5 steps) and 28 s (250 k-points, 9 steps) on 4 vCPUs (Intel Xeon).", "r²SCAN relaxation (10 atoms, 576 k-points, 4 steps): 13 s on 16 vCPUs (Intel Xeon).", "r²SCAN single point with band energies (10 atoms, 300 k-points, bands at 163 k-points): 29 s on 16 vCPUs (Intel Xeon).", "Together these used 49 vCPU-minutes."]}}